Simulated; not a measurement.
{"formula": "PtHg2", "space_group": "P4/mmm", "property": "sound speeds, the Debye temperature, and rough estimates of the thermal conductivity", "method": {"name": "Christoffel's equation for sound, starting from the crystal as relaxed in optB86b-vdW", "program": "VASP 6.6.1", "run_in": "optB86b-vdW", "by_quantity": ["Debye temperature, longitudinal speed of sound, transverse speed of sound: optB86b-vdW, from the elastic constants"], "in_general": "The elastic constants, from strained cells in the ground state's own method, give the speeds and the Debye temperature. Cahill's model gives the conductivity of a glass, and Slack's formula a rough one for the crystal, with no scattering calculated and the anharmonicity guessed from Poisson's ratio. In our test on 51 measured crystals, with r²SCAN's elastic constants, Slack's was typically off by a factor of 2.6, either way. The ground state's own program gives the stresses. Our own scripts fit the elastic constants to them, and apply the published formulas."}, "values": {"longitudinal_sound_speed_of_a_polycrystal_in_km/s": 3.02, "shear_sound_speed_of_a_polycrystal_in_km/s": 1.38, "Debye_mean_of_the_sound_speeds_in_km/s": 1.52, "highest_sound_speed_in_any_direction_in_km/s": 3.68, "lowest_sound_speed_in_any_direction_in_km/s": 0.77, "acoustic_impedance_of_a_polycrystal_in_MRayl": 44.5, "Debye_temperature_from_the_elastic_constants_in_K": 160, "least_lattice_thermal_conductivity_at_300_K_by_Cahill's_model_in_W/(m_K)": 0.39, "lattice_thermal_conductivity_at_300_K_by_Slack's_formula_in_W/(m_K)": null}, "structure": {"cell": {"a": 4.764, "c": 2.962}, "sites": [["Pt", "1a", 0, 0, 0], ["Hg", "2e", 0, 0.5, 0.5]], "relaxed_in": "optB86b-vdW", "starting_structure": "a measured one from the Crystallography Open Database"}, "notes_on_the_results": {"notes": ["Sound, from the elastic constants by VASP's optB86b-vdW: in a polycrystal 3.02 km/s lengthwise and 1.38 in shear, from a bulk modulus of 97.3 GPa, a shear modulus of 27.9 GPa and a density of 14.73 g/cm³. Its acoustic impedance is 44.5 MRayl.", "The three waves' speeds in km/s are 3.20, 1.42 and 0.77 along a; 3.68, 1.42 and 1.42 along c. Over all directions they range from 0.77 to 3.68.", "Debye temperature: 160 K, from a mean speed of 1.52 km/s, which is over the single crystal's directions and weights the slowest waves most.", "Cahill's model gives 0.39 W/(m K) at 300 K for the conductivity that its lattice would have as a glass, which is roughly the least that it could have.", "In optB86b-vdW it is a metal, whose electrons carry and scatter heat, so Slack's estimate is left out."]}, "run_times": {"this_calculation": ["The learned potential PET-OMat, finite-difference Hessian to precondition DFT's relaxation, 4 runs (3 atoms): 1 s each on 4 vCPUs (Intel Xeon), summing to 4 s.", "VASP, optB86b-vdW relaxation in a fixed cell for the elastic constants, 4 runs (3 atoms, 6,400 k-points, 1 step): 4.7 to 15 min each on 16 vCPUs, summing to 33 min.", "Together these used 8.8 vCPU-hours."]}}